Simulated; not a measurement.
{"formula": "Ag2Te2O5", "space_group": "Ima2", "property": "refractive index and optical absorption", "method": {"name": "r²SCAN+rVV10 by independent particles, moved to HSE06's gap, without excitons, local fields, phonons or spin–orbit coupling", "program": "dft", "known_error": "In our tests on 54 crystals with direct gaps over 1.2 eV, it missed the refractive index measured below the gap by 3% on average, while Abbe numbers were about a quarter too high, and absorption near the edge was often only half the measured."}, "notes": ["If p, d or f levels of Te form a band edge, spin–orbit coupling mixes them, which can brighten a weak or forbidden transition, though not one that parity forbids, and can shrink the spread between polarisations.", "The onsets share the error of HSE06's gap. In our tests on 80 compounds of Cu or Ag, HSE06 missed the measured gap by 0.35 eV on average, and was usually too narrow.", "Coordinates of k are in the reciprocal axes of the conventional cell.", "The remaining notes are on the crystal's structure and ground state.", "r²SCAN+rVV10 puts Cu's and Ag's filled d levels too high, so such a compound's gap is typically 0.8 to 1.5 eV too narrow, and can close."], "caution": "Some of these results are doubtful; see the notes after them.", "values": {"refractive_index_at_long_wavelengths": 2.25, "electronic_permittivity": 5.05, "refractive_index_at_589_nm": 2.33, "refractive_index_at_589_nm_by_polarisation": {"along a": 2.43, "along b": 2.32, "along c": 2.24}, "birefringence_at_long_wavelengths": 0.162, "birefringence_at_589_nm": 0.187, "abbe_number": 19, "onset_of_direct_absorption_at_1_per_μm_eV": 3.42, "onset_above_band_gap_eV": 0.31, "onset_of_direct_absorption_at_10_per_μm_eV": 3.95, "direct_absorption_at_589_nm_per_μm": 0, "efficiency_of_an_ideal_solar_cell_0.5_μm_thick_by_direct_absorption_percent": 1.4}, "structure": {"cell": {"a": 12.891, "b": 6.433, "c": 6.397}, "sites": [["Ag", "8c", 0.133, 0.0302, 0], ["Te", "4a", 0, 0, 0.423], ["Te", "4b", 0.25, 0.5212, 0.0549], ["O", "4b", 0.25, 0.1714, 0.3412], ["O", "8c", 0.0674, 0.1677, 0.6191], ["O", "8c", 0.1407, 0.6921, 0.9316]], "relaxed_in": "r²SCAN+rVV10", "starting_structure": "a calculated one from the Alexandria database"}, "ground_state": {"method": "r²SCAN+rVV10", "program": "dft", "energy_above_hull_meV_per_atom": 70, "magnetic_order": "none"}, "notes_on_the_results": {"notes": ["Every transition is moved up by 0.96 eV, which makes the least direct gap 3.39 eV, as in HSE06. The band gap in HSE06 is 3.11 eV, and without phonons nothing is absorbed between the two.", "The transition across r²SCAN+rVV10's least direct gap, at a point near k = (0, 0.27, 0), is weak: its Kane energy 2|p|²/m is 0.42 eV, as a mean over polarisations (1.3 along a, 0.00 along b and 0.00 along c). The first transition at that point whose mean Kane energy is 1 eV or more lies 2.07 eV higher.", "Some polarisation reaches 1 per μm at 3.39 eV, and at 3.80 eV all of them do, a spread of 0.41 eV. By axis, it is first reached at 3.39 eV along a, 3.80 eV along b and 3.64 eV along c.", "Up to 10 eV, the mean ε₂, smoothed by 0.1 eV, has a peak of 6.9 at 6.5 eV.", "Sunlight (AM1.5G) offers 1.3 mA/cm² above the band gap of 3.11 eV, of which a film 500 nm thick on a mirror, with no reflection at its front, absorbs 0.5 by direct transitions. With only the radiative loss of a perfect absorber with that gap, a film's efficiency would be 1.4%.", "Spin–orbit coupling, which is left out, narrows the least direct gap by 0.06 eV, and may move the onsets by as much.", "The remaining notes are on the crystal's structure and ground state.", "The crystal's relaxation moved far from the starting structure."]}, "run_times": {"this_property": ["HSE06 single point with band energies (18 atoms, 32 k-points, bands at 7 k-points): 38 s on 16 vCPUs (AMD EPYC).", "r²SCAN+rVV10 single point with independent-particle optics (18 atoms, 72 k-points, 36-point k-mesh for the optics, 157 bands, k·p interpolation between the k-points): 65 s on 4 vCPUs (AMD EPYC).", "r²SCAN+rVV10 single point with independent-particle optics (18 atoms, 72 k-points, 1 k-point for the optics, 27 empty bands): 53 s on 4 vCPUs (AMD EPYC).", "Together these used 18 vCPU-minutes."]}}